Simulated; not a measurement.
{"formula": "PbTiO4", "space_group": "I4_1md", "property": "Bader charges", "method": {"name": "r²SCAN, with Bader's analysis of the density", "program": "our DFT code", "known_error": "In our tests on over 100 crystals, our DFT code's and VASP's mean charges of an element differed by 0.01 e in the median, and by about 0.3 e at most, in perchlorates, where our DFT code's match a calculation with all the electrons."}, "notes": ["Sites are numbered by element in the order of the structure's list, and are given only where an element's atoms differ by 0.05 e or more.", "A Bader charge is not an oxidation state: in a salt it's usually smaller, and in an alloy it also counts how the atoms share the space.", "Our own script averages the atoms' charges, and gives any maximum of the density on a bond between two like atoms of a non-metal or metalloid to those atoms.", "The values leave out spin–orbit coupling.", "The remaining notes are on the crystal's structure and ground state.", "The gap in r²SCAN is typically 20 to 30% too narrow, by our tests."], "structure": {"cell": {"a": 6.745, "c": 6.41}, "sites": [["Pb", "4a", 0, 0, 0], ["Ti", "4a", 0, 0, 0.4947], ["O", "8b", 0, 0.3021, 0.5214], ["O", "8b", 0, 0.3105, 0.9758]], "relaxed_in": "r²SCAN", "starting_structure": "a calculated one from the Alexandria database"}, "values": {"mean_charges_e": {"Pb": 2.22, "Ti": 2.39, "O": -1.15}, "charges_of_unlike_sites_e": {"O1": -1.18, "O2": -1.13}, "mean_basin_volumes_Å3": {"Pb": 13.5, "Ti": 7.1, "O": 13.1}}, "ground_state": {"method": "r²SCAN", "program": "our DFT code", "energy_above_hull_meV_per_atom": 75, "magnetic_order": "none"}, "run_times": {"this_property": ["Our DFT code, r²SCAN single point with Bader charges (12 atoms, 256 k-points): 15 s on 4 vCPUs (AMD EPYC)."]}}